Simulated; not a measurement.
{"formula": "Sb2TeSe2", "space_group": "R-3m", "property": "a calculation that gave no result", "of": {"calculation": "the electrons' response", "settings": {"functional": "hse06"}}, "method": {"name": "the electrons' response in HSE06, for the crystal as relaxed in r²SCAN+rVV10", "program": "dft"}, "notes": ["The remaining notes are on the crystal's structure and ground state.", "The ground state's two gaps alone don't show whether spin–orbit coupling has inverted the bands.", "Without spin–orbit coupling, a narrow gap in r²SCAN+rVV10 of a compound of Sb, Te, Hg or Tl can be too wide as well as too narrow.", "With spin–orbit coupling a gap in r²SCAN+rVV10 is usually too narrow, unless the bands are inverted, so it needn't be nearer the real one than the gap without."], "caution": "The crystal's structure or ground state is in some doubt; see the notes after the results.", "structure": {"cell": {"a": 4.117, "c": 29.586}, "sites": [["Sb", "6c", 0, 0, 0.403], ["Te", "3a", 0, 0, 0], ["Se", "6c", 0, 0, 0.2131]], "relaxed_in": "r²SCAN+rVV10", "starting_structure": "a calculated one from the Materials Project"}, "ground_state": {"method": "r²SCAN+rVV10", "program": "dft", "energy_above_hull_meV_per_atom": 47, "magnetic_order": "none"}, "notes_on_the_results": {"notes": ["It was stopped before it finished.", "The remaining notes are on the crystal's structure and ground state.", "Another structure of this formula, one from the Materials Project in space group R3m, lies 38 meV per atom below the crystal."]}, "run_times": {"this_calculation": ["HSE06 single point (5 atoms, 64 k-points): 14 s on 16 vCPUs (AMD EPYC).", "HSE06 DFPT permittivity and Born charges with their ground state (5 atoms, 64 k-points): 6.3 min on 16 vCPUs (AMD EPYC).", "HSE06 DFPT permittivity and Born charges with their ground state, unfinished (5 atoms, 392 k-points): 5.0 h on 16 vCPUs (AMD EPYC).", "Together these used 82 vCPU-hours."]}}